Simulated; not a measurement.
{"step": "SiHCl* → SiCl* + H*", "face": "TaSi₂(10-12)", "about": "Part of a network of reactions for the thermal atomic layer deposition of TaSi2 on itself. The slab was cut from the crystal at rev-vdW-DF2's lattice (a = 4.800, c = 6.586 Å), and is 7.6 Å thick, with its lowest 52% of atoms held and Si outermost. In rev-vdW-DF2 it had the lowest surface energy of 24 endings of 6 low-index faces that aren't polar, each in its smallest cell, at chemical potentials midway between those of the film's equilibria with its two neighbouring solids. In rev-vdW-DF2's tests of this slab with Cl, CO and an adatom, a finer k-mesh than the energies' moved an energy of adsorption by up to 0.009 eV (0.6%), a wider cell (where the site was the same) by 0.01 eV (0.7%), and more held layers by 0.06 eV (3.8%), where the percentages are of those energies' mean size.", "method": "Plane-wave PAW DFT in our DFT code. rev-vdW-DF2 made the structures and vibrations, from starts that learned potentials proposed, and r²SCAN+rVV10, optB88-vdW and RPBE are single points on those structures. optB88-vdW is close kin to rev-vdW-DF2, so their agreement shows little, and RPBE has no dispersion, so it binds large fragments too weakly. A star marks what is adsorbed. Each fragment is alone in its cell on a clean face, where a film that grows is crowded and rough. Energies are electronic, with no zero-point energy unless they say so. The slab is Ta27Si60, with its lowest 45 atoms held, in a cell of 1.53 nm² by 22.5 Å, with a dipole correction. Its k-mesh is 2×2 shifted for structures and 3×3 shifted for energies, which are extrapolated from a Gaussian smearing of 0.2 eV. Each energy had a search for lower electronic states. rev-vdW-DF2's also tested for a magnet, and the other methods have spin only where it found one. Wavenumbers are with the slab held still, so by the reduced mass the stretch of a bond to one of its atoms is too low, by up to about half where that atom is much the lighter. Reactants and products are each at their lowest found, and apart, from runs that aren't among those timed here. Atoms count as bonded within 1.22 times the sum of their covalent radii plus 0.1 Å, and hollows of different stacking aren't told apart.", "search": "The learned potential PET-MAD began 18 scans and 40 guesses with the bonds half made, and refined the lowest, which it also tried at 24 other places. Another learned potential climbed from 32 copies of the lowest tops. DFT tried 2 of the lowest paths, and a lower one may exist. Moves between sites and conformers are taken to be faster than the step. One calculator jumped between all these structures, which is the likely cause of any warning on its trajectory's energy.", "known_errors": ["Against 15 barriers of small molecules on Ru, Rh, Ir and NiAl, derived from measurements (three are those of functionals that match molecular beams, one of them RPBE), the mean absolute error was 0.41 eV (46% of the mean size) in rev-vdW-DF2, 0.50 (55%) in r²SCAN+rVV10, 0.35 (39%) in optB88-vdW and 0.16 (18%) in RPBE. On average rev-vdW-DF2 put the 7 from the gas 0.56 eV (77%) too low, the 5 splittings on the surface 0.29 eV (31%) too low and the 3 recombinations 0.28 eV (22%) too high. In rev-vdW-DF2, 29 differences between them of over 0.2 eV (0.87 on average) were 58% off, and 86% had the right sign. So rev-vdW-DF2 missed our pass mark (0.2 eV and 25%, with differences under 50% off and 85% right in sign). RPBE met it. Trends between faces are barely tested. No measured case had a halogen, a precursor or a large ligand, or was on Mo or a silicide.", "A random 162 steps were searched again on PET-MAD alone, about three times as hard and from another seed. In rev-vdW-DF2 its top was over 0.1 eV lower (about 14% of a typical barrier) in 24, and that much higher in 11. Only 10 of the lower ones were converged saddles that lead to the products, and those were at most 0.5 eV lower.", "As a test of the program alone, VASP made r²SCAN+rVV10 single points on the same structures for 1099 steps of smaller fragments without spin. Its barriers differed from our DFT code's by a mean 0.004 eV (0.6% of their mean size), and by at most 0.03."], "outcome": "The top is a saddle that was converged on DFT's forces, with a negative curvature along its mode. DFT relaxations from its two sides gave the structures before and after it. Those could stop at 0.05 eV/Å, so either may be a shelf and no true minimum.", "top_above_the_reactants_eV": {"rev-vdW-DF2": 0.02, "r²SCAN+rVV10": 0.02, "optB88-vdW": 0.03, "RPBE": 0.01, "range": "0.02 eV, of values near zero (0.01 eV without RPBE)"}, "reaction_energy_eV": {"rev-vdW-DF2": -0.28, "r²SCAN+rVV10": -0.35, "optB88-vdW": -0.28, "RPBE": -0.27, "range": "0.08 eV, 27% of their mean size (0.07 eV without RPBE)", "signs": "agree"}, "rates": {"about": "By transition-state theory, at kT/h over the highest in free energy of the top and the two sides, with no tunnelling, diffusion or count of equivalent paths. Where two fragments meet, a constant is per site, and is to be multiplied by both coverages. The adsorbate's atoms vibrate harmonically on a rigid slab, with imaginary modes and those under 50 cm⁻¹ raised to that, which understates the entropy of what is loosely bound.", "°C": [200, 300, 400], "forward": {"rev-vdW-DF2_zero_point_change_to_the_top_eV": -0.04, "rev-vdW-DF2_prefactor_over_the_top_at_300_°C_per_s": "8.4e+12", "log10_rate_constant_per_s": {"rev-vdW-DF2": [13.0, 13.1, 13.1], "r²SCAN+rVV10": [13.0, 13.1, 13.1], "optB88-vdW": [13.0, 13.0, 13.1], "RPBE": [13.0, 13.1, 13.1], "range": [0.0, 0.1, 0.0], "range_without_RPBE": [0.0, 0.1, 0.0]}}, "backward": {"rev-vdW-DF2_zero_point_change_to_the_top_eV": -0.04, "rev-vdW-DF2_prefactor_over_the_top_at_300_°C_per_s": "8.2e+12", "log10_rate_constant_per_s": {"rev-vdW-DF2": [10.0, 10.6, 11.1], "r²SCAN+rVV10": [9.3, 10.0, 10.5], "optB88-vdW": [10.0, 10.6, 11.0], "RPBE": [10.2, 10.7, 11.2], "range": [0.9, 0.7, 0.7], "range_without_RPBE": [0.7, 0.6, 0.6]}}}, "in_rev-vdW-DF2": {"apart": {"SiHCl*": "Si to 2 Si and 2 Ta; H to 1 Ta", "H*": "H to 1 Si and 1 Ta", "SiCl*": "Si to 2 Si and 2 Ta"}, "along_the_path": {"before": {"eV_against_the_top_on_the_structures_mesh": -0.01, "parting_Si1–H2_Å": 1.79, "bonded": "Si to 2 Si and 2 Ta; H to 1 Ta"}, "top": {"eV_against_the_top_on_the_structures_mesh": 0.0, "parting_Si1–H2_Å": 1.98, "bonded": "Si to 2 Si and 2 Ta; H to 1 Ta"}, "after": {"eV_against_the_top_on_the_structures_mesh": -0.16, "parting_Si1–H2_Å": 2.69, "bonded": "Si to 2 Si and 2 Ta; H to 1 Si and 1 Ta"}}, "at_the_top": {"bonds_to_the_slab_Å": {"Si1–Si(s)": [2.47, 2.52], "Si1–Ta(s)": [2.58, 2.65], "H2–Ta(s)": [1.87]}, "own_bonds_Å": {"Si1–Cl3": 2.08}, "bader_charge_e": -0.52, "bader_charges_e": {"Si1": 0.63, "H2": -0.41, "Cl3": -0.73}, "work_function_eV": {"clean": 4.94, "with_it": 5.04}, "d_band_centre_of_the_bonded_atoms_when_clean_eV": 0.59, "largest_move_of_a_slab_atom_Å": 0.13, "wavenumbers_cm-1": "334i 69 83 172 195 271 535 666 1510", "structure_Å": "Si1 0.00 0.00 0.42; H2 0.66 -1.86 0.57; Cl3 -0.41 0.01 2.45; Ta(s) -1.72 -0.40 -1.56; Ta(s) 1.28 -1.57 -1.17; Si(s) -0.85 2.12 -0.64; Si(s) 2.13 0.97 -0.38"}}, "run_times": ["a search for a fragment's poses with the learned potential PET-MAD (90 atoms): 193 s on 16 vCPUs (AMD EPYC).", "a search for a step's saddles with the learned potential PET-MAD (90 atoms): 442 s on 16 vCPUs (AMD EPYC).", "rev-vdW-DF2 search for a saddle and its ends in our DFT code, with the learned potential PET-MAD choosing the steps (90 atoms): 627 s on 16 vCPUs (AMD EPYC).", "rev-vdW-DF2 relaxation of a slab in our DFT code (87 atoms): 36 s on 16 vCPUs (AMD EPYC).", "rev-vdW-DF2 single point on a slab in our DFT code, with a search for lower electronic states, 3 runs (87 to 90 atoms): 24 to 408 s each on 16 vCPUs (AMD EPYC).", "r²SCAN+rVV10 single point on a slab in our DFT code, with a search for lower electronic states, 2 runs (87 to 90 atoms): 109 to 209 s each on 16 vCPUs (AMD EPYC).", "optB88-vdW single point on a slab in our DFT code, with a search for lower electronic states, 2 runs (87 to 90 atoms): 45 to 83 s each on 16 vCPUs (AMD EPYC).", "RPBE single point on a slab in our DFT code, with a search for lower electronic states, 2 runs (87 to 90 atoms): 39 to 79 s each on 16 vCPUs (AMD EPYC).", "searches for saddles and their ends with a learned potential, and not DFT (90 atoms): 33 s on one shared H100.", "rev-vdW-DF2 force constants of an adsorbate by finite differences in our DFT code (90 atoms): 375 s on 16 vCPUs (AMD EPYC)."]}